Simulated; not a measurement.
{"formula": "BaSr2In", "space_group": "P4mm", "property": "relaxed structure and formation energy", "method": {"name": "r²SCAN", "program": "dft", "known_error": "On alloys and other crystals with few anions or none in our tests, it missed measured formation enthalpies by 0.05 eV per atom and volumes by 1.5% on average. Its competing phases and elements may have used any of our builds. Put on one zero, their energies agreed within 0.13 meV per atom in nine of ten, but about one magnetic run in fifty ended in another state."}, "notes": ["A learned potential took the relaxation's first steps, and DFT finished it. No distortion of lower symmetry was looked for, except any that an order of spins or orbitals brings, so the crystal may be unstable against one.", "The hull is built from a list of measured and predicted phases of these elements, in the same method. Most of those were relaxed by a learned potential and then loosely by DFT, which in a few left the potential's cell as it was.", "The states at the Fermi level are averaged over about 0.1 eV.", "A label such as Sr1 counts that element's sites, in the structure's order.", "The formation energy is relative to bcc Ba, fcc Sr (ferromagnetic in r²SCAN, unlike the real metal; the moments lower that metal by about 8 meV per Sr atom) and tetragonal In.", "Our list of phases has no other structure of this formula, so none was compared."], "caution": "Some of these results are doubtful; see the notes after them.", "structure": {"cell": {"a": 4.151, "c": 11.023}, "sites": [["Ba", "1a", 0, 0, 0], ["Sr", "1a", 0, 0, 0.3703], ["Sr", "1b", 0.5, 0.5, 0.6727], ["In", "1b", 0.5, 0.5, 0.2002]], "relaxed_in": "r²SCAN", "before_relaxation": {"source": "a calculated one from the Alexandria database", "space_group": "P4mm", "cell": {"a": 4.237, "c": 10.423}, "sites": [["Ba", "1a", 0, 0, 0], ["Sr", "1a", 0, 0, 0.3777], ["Sr", "1b", 0.5, 0.5, 0.6748], ["In", "1b", 0.5, 0.5, 0.2048]]}}, "values": {"formation_energy_eV_per_atom": -0.298, "energy_above_hull_meV_per_atom": 49, "cohesive_energy_eV_per_atom": 2.3, "band_gap_eV": 0.0, "states_at_fermi_level_per_eV_per_atom": 0.51, "unenhanced_sommerfeld_coefficient_mJ_per_K2_per_mol_of_atoms": 1.2, "density_g_per_cm3": 3.74, "volume_Å3_per_atom": 47.49, "magnetic_order": "antiferromagnetic", "kind_of_order_is_decided_in_this_method": true, "net_moment_μB_per_formula_unit": 0.0, "dimensions_of_bonding": 3, "is_polar": true, "nearest_neighbours_Å": {"Sr–In": 3.48, "Ba–In": 3.67, "Sr–Sr": 4.15}, "neighbours": {"Ba": "4 In at 3.67 Å, 5 Sr (1 at 4.08 and 4 at 4.65 Å) and 4 Ba at 4.15 Å", "Sr1": "4 In at 3.48 Å, 1 Ba at 4.08 Å and 8 Sr (4 at 4.15 and 4 at 4.44 Å)", "Sr2": "8 Sr (4 at 4.15 and 4 at 4.44 Å) and 4 Ba at 4.65 Å", "In": "4 Sr at 3.48 Å and 4 Ba at 3.67 Å"}, "lowest_mixture_of_other_formulas": [{"formula": "Sr28In11", "space_group": "Imm2", "share_of_atoms": 0.547, "formation_energy_eV_per_atom": -0.388, "structure_is_from": "the Materials Project"}, {"formula": "Ba28In11", "space_group": "Imm2", "share_of_atoms": 0.339, "formation_energy_eV_per_atom": -0.395, "structure_is_by_analogy": true}, {"formula": "BaSr17", "space_group": "C2/m", "share_of_atoms": 0.114, "formation_energy_eV_per_atom": -0.006, "structure_is_by_analogy": true}], "energy_above_that_mixture_meV_per_atom": 49}, "notes_on_the_results": {"notes": ["Only some starts reach its moments, and DFT often gives such a metal moments that the real one lacks, so this one's may not be real."]}, "run_times": {"relaxation_and_ground_state": ["The learned potential PET-MAD, first guess at the structure, which DFT may not use (4 atoms): 13 s on 4 vCPUs (AMD EPYC).", "r²SCAN single point, 15 runs: from 6 s (4 atoms, 196 k-points, light settings) to 65 s (8 atoms, 128 k-points, spin-polarised, light settings) on 4 vCPUs (AMD EPYC), summing to 6.0 min.", "r²SCAN relaxation, 2 runs (4 atoms, 196 k-points, spin-polarised, 5 steps): 51 to 55 s each on 4 vCPUs (AMD EPYC).", "r²SCAN relaxation, 3 runs: from 15 s (4 atoms, 1,152 k-points, 5 steps) to 61 s (8 atoms, 288 k-points, spin-polarised, 5 steps) on 16 vCPUs (AMD EPYC), summing to 99 s.", "r²SCAN single point with band energies (8 atoms, 288 k-points, bands at 70 k-points, spin-polarised): 34 s on 16 vCPUs (AMD EPYC).", "Together these used 67 vCPU-minutes."]}}